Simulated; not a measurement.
{"formula": "Ca2Fe2O5", "space_group": "Pbam", "property": "band gap and magnetic moments under pressure", "method": {"name": "r²SCAN+U (U = 2.5 eV on Fe), from cells of slightly less and more volume with the shape and atoms relaxed, at 0 K", "program": "dft", "known_error": "In our tests of r²SCAN on nine mostly stiff crystals without moments, the gap's dE/d ln V was on average 1.0 eV from the measured one and its dE/dP 7 meV per GPa, though a soft crystal's error per GPa can be many times that, and those tests say nothing of a magnet's slopes."}, "notes": ["The remaining notes are on the crystal's structure and ground state.", "In our tests on oxides, the gap in r²SCAN with a U missed measured ones by 0.5 eV on average, and was about as often too wide as too narrow.", "r²SCAN+U can choose the wrong magnetic order, or give one to a crystal that really has none."], "caution": "Some of these results are doubtful; see the notes after them.", "structure": {"cell": {"a": 5.365, "b": 10.072, "c": 3.967}, "sites": [["Ca", "4g", 0.2233, 0.1167, 0], ["Fe", "4h", 0.2469, 0.3614, 0.5], ["O", "2b", 0, 0, 0.5], ["O", "4g", 0.2208, 0.3832, 0], ["O", "4h", 0.0982, 0.6939, 0.5]], "relaxed_in": "r²SCAN+U (U = 2.5 eV on Fe)", "starting_structure": "a calculated one from the Alexandria database"}, "values": {"gap_slope_with_pressure_meV_per_GPa": null, "gap_slope_with_log_volume_eV": null, "least_direct_gap_slope_with_log_volume_eV": null, "log_moment_slope_with_log_volume": 0.13, "hydrostatic_bulk_modulus_GPa": 122}, "ground_state": {"method": "r²SCAN+U", "program": "dft", "energy_above_hull_meV_per_atom": 40, "band_gap_eV": 2.56, "magnetic_order": "antiferromagnetic"}, "notes_on_the_results": {"notes": ["With 2% less and more volume (steps of 0.02 in ln V), and the shape and atoms relaxed, in the same magnetic order, the pressure changes by +2.66 and −2.22 GPa, which is a bulk modulus of 122 GPa. Each 1% of volume changes a by 0.36%, b by 0.77% and c by −0.13%.", "The r²SCAN+U gap changes by −10 meV when squeezed and by +20 meV when stretched. Those make no single slope. The squeezed side alone gives a dE/d ln V of 0.48 eV and the stretched side 0.98, and neither counts as a result.", "The least direct gap changes by −27 meV when squeezed and by +6 meV when stretched. Those make no single slope. The squeezed side alone gives a dE/d ln V of 1.33 eV and the stretched side 0.29, and neither counts as a result.", "The integral of the spin density's size, which is 0.96 μB per atom, changes by −0.26% when squeezed and by +0.28% when stretched, so d ln m/d ln V is 0.13.", "The remaining notes are on the crystal's structure and ground state.", "The crystal lies 40 meV per atom above another structure of this formula, a measured one (COD 7229416) in space group Pnma."]}, "run_times": {"this_property": ["r²SCAN+U relaxation in a fixed cell, 8 runs (36 atoms, 96 k-points, spin-polarised): from 22 s (1 step) to 2.5 min (4 steps) on 16 vCPUs, summing to 7.8 min.", "r²SCAN+U single point with band energies, 3 runs (36 atoms, 96 k-points, spin-polarised): from 35 s (bands at 54 k-points) to 36 s (bands at 53 k-points) on 16 vCPUs (AMD EPYC), summing to 1.8 min.", "Together these used 2.6 vCPU-hours."]}}